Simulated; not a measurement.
{"formula": "Ti2VPd", "space_group": "P4/mmm", "property": "surface energy and work function", "of": {"face": "(1 0 0)", "terminations": ["VPd, with 2 Ti at 1.56 Å beneath it as cut", "2 Ti, with VPd at 1.56 Å beneath it as cut"]}, "method": {"name": "r²SCAN on a slab", "program": "dft", "known_error": "In our r²SCAN tests on four faces of Fe and Ni, work functions were 0.25 to 1.0 eV too low, and Fe's mean surface energy matched measurement; other magnets' are untested."}, "notes": ["The slab was started in the crystal's magnetic order, and no other was tried at the face.", "The surface stress is rough: in our test on one face of a metal, it went from 0.8 to 1.9 N/m with the mesh and the thickness.", "The moments are sizes, for each element's outermost atoms, however deep those lie. Each is within a sphere whose radius is about 0.4 of its atom's shortest bond, so a change in that bond at the face changes the value by that alone.", "The cut breaks 20.4 Ti–Pd (2.74 to 2.76 Å), 20.4 Ti–V (2.65 to 2.72 Å), 10.2 Ti–Ti (3.13 Å), 5.1 Pd–Pd (3.12 to 3.14 Å) and 5.1 V–V (3.07 to 3.19 Å) bonds per nm², for the two new faces together.", "The slab's two sides differ, so its energy and stress are their means, and any pair of numbers is in the order of the terminations.", "The slab is bare and stoichiometric. A learned potential (PET-OMat) chose its cut and starting positions, from which r²SCAN relaxed it, with its middle held. A reconstruction may have been missed, and no other thickness was tried.", "The remaining notes are on the crystal's structure and ground state.", "A non-collinear magnetic order, of which none was calculated, may be lower.", "r²SCAN can give a metal moments that are too large, or that the real one lacks, and can choose the wrong order."], "caution": "The crystal's structure or ground state is in some doubt; see the notes after the results.", "structure": {"cell": {"a": 3.129, "c": 6.278}, "sites": [["Ti", "2g", 0, 0, 0.2406], ["V", "1c", 0.5, 0.5, 0], ["Pd", "1d", 0.5, 0.5, 0.5]], "relaxed_in": "r²SCAN", "starting_structure": "a calculated one from the Open Quantum Materials Database", "slab": {"atoms": 64, "thickness_A": 12.5, "surface_cell": {"a": 6.28, "b": 12.52, "gamma": 90.0}}}, "values": {"mean_surface_energy_J_per_m2": 2.19, "work_function_eV": [3.8, 3.65], "mean_tensile_surface_stress_averaged_over_directions_N_per_m": 1.9, "outer_atoms_move_out_from_slab_middle_A": [{"V": -0.03, "Pd": -0.11}, {"Ti": -0.1}], "moment_within_spheres_of_topmost_atoms_μB": [{"V": 2.3}, {"V": 0.91}], "their_moment_within_spheres_in_the_crystal_μB": [{"V": 1.28}, {"V": 1.28}]}, "ground_state": {"method": "r²SCAN", "program": "dft", "energy_above_hull_meV_per_atom": 0, "magnetic_order": "antiferromagnetic"}, "notes_on_the_results": {"notes": ["The remaining notes are on the crystal's structure and ground state.", "In its magnetic order, a distortion strains the crystal by up to 0.2% and shifts atoms by up to 0.04 Å, which is averaged out in the structure that is given."]}, "run_times": {"this_property": ["The learned potential PET-OMat, first guess at the structure, which DFT may not use (16 atoms): 6 s on 4 vCPUs (AMD EPYC).", "The learned potential PET-OMat, screening and relaxations of candidate slabs, 3 runs (at most 96 atoms): from 25 s (1 face) to 1.8 min (9 faces) on 16 vCPUs, summing to 2.9 min.", "r²SCAN relaxation in a fixed cell, 4 runs (spin-polarised, cell with vacuum): from 2.0 min (32 atoms, 45 k-points, 5 steps) to 18 min (64 atoms, 20 k-points, 8 steps) on 16 vCPUs, summing to 43 min.", "r²SCAN single point, 7 runs (spin-polarised): from 58 s (16 atoms, 945 k-points) to 20 min (64 atoms, 40 k-points, cell with vacuum) on 16 vCPUs, summing to 53 min.", "Together these used 26 vCPU-hours.", "These runs were for 4 cuts of its faces together."]}}